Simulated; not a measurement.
{"formula": "Y2Fe3Al14", "space_group": "P6_3/mmc", "property": "magnetic ground state among collinear orders", "method": {"name": "r²SCAN", "program": "dft", "known_error": "On metals of V to Ni other than oxides and halides in our tests, it told rightly whether a magnet has a net moment or is an antiferromagnet in 82 of 96, made strong magnets' net moments 14% too large on average, and gave moments to 13 of 22 that have no magnetic order. Its competing phases and elements may have used any of our builds. Put on one zero, their energies agreed within 0.13 meV per atom in nine of ten, but about one magnetic run in fifty ended in another state."}, "notes": ["The moments are spins alone, and a site's is that within a sphere whose radius is about 0.4 of its atom's shortest bond.", "A label such as Y1 counts that element's sites, in the structure's order.", "Moments that are too large can reverse the polarisation's sign, as they do in iron.", "r²SCAN puts the magnetic metals Cr, Fe and Co too low in energy beside many of their compounds, so one that has been made can seem unstable, most of all where that element is among its competing phases.", "In our tests r²SCAN made most magnetic metals' net moments too large, a few by over half. A weak moment can be several times too large, and even a large one may not be real."], "caution": "Some of these results are doubtful; see the notes after them.", "values": {"magnetic_order": "ferromagnetic", "kind_of_order_is_decided_in_this_method": false, "net_moment_μB_per_formula_unit": 0.82, "magnetisation_T": 0.032, "site_moments_μB": {"Y1": -0.04, "Y2": -0.07, "Fe": 0.47}, "spin_polarisation_at_fermi_level_percent": -35, "list_of_orders": [{"order": "spins opposed in half of the Fe–Fe pairs at 4.36 Å and 1/3 at 4.44 Å (0.6 μB on Fe)", "energy_meV_per_magnetic_atom": -0.2}, {"order": "parallel spins", "energy_meV_per_magnetic_atom": 0}, {"order": "spins opposed in half of the Fe–Fe pairs at 4.36 Å and none at 4.44 Å", "energy_meV_per_magnetic_atom": 1.3}, {"order": "spins opposed in 1/3 of the Fe–Fe pairs at 4.36 Å and 2/3 at 4.44 Å", "energy_meV_per_magnetic_atom": 2.1}, {"order": "spins opposed in all of the Fe–Fe pairs at 4.36 Å and none at 4.44 Å (0.2 μB on Fe)", "energy_meV_per_magnetic_atom": 2.7}]}, "structure": {"cell": {"a": 8.87, "c": 8.727}, "sites": [["Y", "2b", 0, 0, 0.25], ["Y", "2c", "1/3", "2/3", 0.25], ["Fe", "6g", 0.5, 0, 0], ["Al", "4f", "1/3", "2/3", 0.5927], ["Al", "12j", 0.3727, 0.0326, 0.25], ["Al", "12k", 0.1734, 0.3468, 0.0209]], "relaxed_in": "r²SCAN", "starting_structure": "a calculated one from the Alexandria database"}, "ground_state": {"method": "r²SCAN", "program": "dft", "energy_above_hull_meV_per_atom": 7}, "notes_on_the_results": {"notes": ["By their coarse meshes of k-points, the list's energies can be several meV off.", "The polarisation is averaged over about 0.1 eV, and is negative since it favours the minority spin.", "The magnetic order is undecided, since the lowest states are too close to rank with confidence. One of them has opposed spins and no net moment, and the values are for another. DFT often gives a metal weak moments that the real one lacks, so this one's may not be real.", "This is the lowest state found from 17 collinear starts. The list's distances and energies, per Fe, are from rougher runs with fewer k-points, on the structure relaxed from parallel spins. With the full k-points, and relaxed only where that promised a gain, the best other state lies within 0.1 meV per Fe of it. The list leaves out further states, from +2.6 up."]}}